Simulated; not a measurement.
{"formula": "Ba2NiGa", "space_group": "R3m", "property": "magnetic moments under pressure", "method": {"name": "r²SCAN+rVV10, from cells of slightly less and more volume with the shape and atoms relaxed, at 0 K", "program": "dft", "known_error": "In our tests of r²SCAN on three strongly magnetic metals, the net moment's fall with pressure was within 12% of the measured one in two of them, but three times too small in YFe₂, and in 29 crystals whose d ln m/d ln V was 1 or more, another meta-GGA found no magnetic order in half, and typically differed by a factor of two in the rest."}, "notes": ["Its molecules, chains or layers are only weakly bound to one another, so the modulus, and any slope per GPa, is rough."], "caution": "Some of these results are doubtful; see the notes after them.", "structure": {"cell": {"a": 4.327, "c": 25.979}, "sites": [["Ba", "3a", 0, 0, 0], ["Ba", "3a", 0, 0, 0.1677], ["Ni", "3a", 0, 0, 0.4173], ["Ga", "3a", 0, 0, 0.7505]], "relaxed_in": "r²SCAN+rVV10", "starting_structure": "a calculated one from the Alexandria database"}, "values": {"log_moment_slope_with_log_volume": -1.15, "hydrostatic_bulk_modulus_GPa": 16.7}, "ground_state": {"method": "r²SCAN+rVV10", "program": "dft", "energy_above_hull_meV_per_atom": 44, "magnetic_order": "antiferromagnetic"}, "notes_on_the_results": {"notes": ["With 2% less and more volume (steps of 0.02 in ln V), and the shape and atoms relaxed, in the same magnetic order, the pressure changes by +0.35 and −0.32 GPa, which is a bulk modulus of 16.7 GPa. Each 1% of volume changes a by 0.22% and c by 0.55%.", "The integral of the spin density's size, which is 0.19 μB per atom, changes by +2.01% when squeezed and by −2.60% when stretched, so d ln m/d ln V is −1.15.", "Its elastic constants didn't settle whether the structure is mechanically stable, and these results are for it with its symmetry kept.", "The remaining notes are on the crystal's structure and ground state.", "Only some starts reach its moments, and DFT often gives such a metal moments that the real one lacks, so this one's may not be real.", "In its magnetic order, a distortion strains the crystal by up to 2.9% and shifts atoms by up to 0.08 Å, which is averaged out in the structure that is given."]}, "run_times": {"this_property": ["r²SCAN+rVV10 relaxation in a fixed cell, 9 runs (8 atoms, 320 k-points, spin-polarised): from 45 s (2 steps) to 1.7 min (4 steps) on 16 vCPUs (AMD EPYC), summing to 10 min."]}}